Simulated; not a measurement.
{"material": "amorphous Al₀.₅Si₀.₅O₁.₀₇N₀.₄₆ on 4H-SiC", "family": "amorphous insulators on GaN and silicon carbide", "design": {"channel": "4H-SiC", "host": "Al", "guest": "Si", "share": 0.5, "nitrogen": 0.3}, "what": "one periodic stack of amorphous Al₀.₅Si₀.₅O₁.₀₇N₀.₄₆ and 4H-SiC(0001), with two interfaces", "formula": "Al24C120H24N26O57Si144", "method": "Quenched from the melt with the learned potential PET-MAD, and partly relaxed in r²SCAN with the channel's inner planes held. The barriers use this stack's line-up, HSE06 edges for the channel, and dielectric-dependent PBE0 edges for the vibrating glass. The channel is two mirrored halves, whose backs are capped with hydrogen and face each other across a gap.", "check_against_measurements": {"summary": "Barriers for holes were compared with 18 photoemission values from three groups, mostly of simple oxides on GaN. A change of insulator within one group's values was 0.63 eV off, against 1.03 eV for predicting no change, but among the metal oxides alone it was hardly better than predicting no change. Barriers for electrons failed the same check (1.6 eV off, no better than no change), and oxynitrides, the interface's own dipole and the other properties are unchecked.", "properties": {"barrier for holes": {"bar": "missed, with an error in a change of 0.63 eV, where 0.5 was allowed and predicting no change gives 1.03", "least_change_taken_as_resolved": "0.65 eV"}}, "failed": {"barrier for electrons": "an error in a change of 1.63 eV, against a bar of 0.50 and 1.60 for predicting no change"}}, "known_limit": "Against 12 measured cases on GaN and SiC, ten of this method's conduction edges were within about 0.8 eV, as often high as low. MgO's was about 3 eV too low, and that of an oxide of Al and Ti 1.5 eV too high. So a change in the barrier for electrons between insulators was no better than predicting none.", "caveats": ["By our own rule, a cell is partly crystallised if its cations' strongest Bragg peak is over half a perfect crystal's. Glassy ones have 0.15 to 0.4 of it, and some lie between.", "The hybrid's gaps of these glasses can miss those of real films by about 2 eV either way. Silica's is 9.9 eV against a measured 8.9 (Afanas'ev and Stesmans, 2000), and MgO's barriers on GaN are 2.3 eV for holes and 0.1 for electrons, against a measured 1.2 and 2.8 (Supardan and colleagues, 2019)."], "against_photoemission": "This very pair wasn't compared. In the check's Al₂O₃ on 4H-SiC, the insulator's conduction edge over the channel's valence edge is 0.82 eV below one group's measured value, and the barrier for holes is 0.71 eV above one group's measured value. In the check's Al₂Hf₂O₇ on 4H-SiC, the insulator's conduction edge over the channel's valence edge is 0.24 eV below one group's measured value, and the barrier for holes is 1.01 eV above one group's measured value. In the check's SiO₂ on 4H-SiC, the insulator's conduction edge over the channel's valence edge is 0.13 eV above one group's measured value, and the barrier for holes is 0.88 eV above one group's measured value. Nitrogen moves the valence edge, and this design may miss by another amount.", "quench_ps": 14.1, "partly_crystallised": false, "strongest_bragg_peak_of_the_cations": 0.219, "barriers_ev": {"electrons": 1.735, "holes": 1.541}, "r2scan_gap_at_one_k_point_ev": 2.5, "largest_force_left_ev_angstrom": 0.035, "structure_from_learned_potential": {"lattice_angstrom": [[9.228, 5.328, 0.0], [-9.228, 5.328, 0.0], [0.0, 0.0, 45.372]], "sites_fractional": [["Si", 0.0065, 0.5119, 0.6075], ["Si", 0.1735, 0.8385, 0.6044], ["Si", 0.0011, 0.0076, 0.6035], ["Si", 0.1642, 0.3345, 0.603], ["Si", 0.3329, 0.6683, 0.602], ["Si", 0.3331, 0.1725, 0.6026], ["Si", 0.5, 0.5026, 0.6013], ["Si", 0.6624, 0.8381, 0.6085], ["Si", 0.5051, 0.0078, 0.6025], ["Si", 0.669, 0.3408, 0.6047], ["Si", 0.8307, 0.6741, 0.6068], ["Si", 0.8376, 0.1734, 0.6053], ["C", 0.1685, 0.6718, 0.5901], ["C", 0.3354, 0.0041, 0.5898], ["C", 0.1664, 0.1706, 0.5886], ["C", 0.3327, 0.5019, 0.5892], ["C", 0.4997, 0.8368, 0.5906], ["C", 0.5026, 0.3381, 0.5887], ["C", 0.6663, 0.6734, 0.5915], ["C", 0.8301, 0.0014, 0.5909], ["C", 0.6715, 0.174, 0.5906], ["C", 0.8376, 0.5088, 0.5926], ["C", 0.0028, 0.8373, 0.5927], ["C", 0.0004, 0.3416, 0.591], ["Si", 0.1665, 0.6673, 0.5484], ["Si", 0.3333, 0.0001, 0.5482], ["Si", 0.1662, 0.1673, 0.5479], ["Si", 0.3328, 0.4997, 0.5478], ["Si", 0.5006, 0.8341, 0.5487], ["Si", 0.5006, 0.334, 0.5479], ["Si", 0.6673, 0.6687, 0.5492], ["Si", 0.832, 0.9999, 0.5493], ["Si", 0.6681, 0.1682, 0.5487], ["Si", 0.8344, 0.5018, 0.5497], ["Si", 0.0003, 0.8336, 0.5494], ["Si", 0.9994, 0.3348, 0.5491], ["C", 0.1667, 0.5, 0.5347], ["C", 0.3333, 0.8333, 0.5347], ["C", 0.1667, 1.0, 0.5347], ["C", 0.3333, 0.3333, 0.5347], ["C", 0.5, 0.6667, 0.5347], ["C", 0.5, 0.1667, 0.5347], ["C", 0.6667, 0.5, 0.5347], ["C", 0.8333, 0.8333, 0.5347], ["C", 0.6667, 1.0, 0.5347], ["C", 0.8333, 0.3333, 0.5347], ["C", 0.0, 0.6667, 0.5347], ["C", 0.0, 0.1667, 0.5347], ["Si", 0.1667, 0.5, 0.493], ["Si", 0.3333, 0.8333, 0.493], ["Si", 0.1667, 1.0, 0.493], ["Si", 0.3333, 0.3333, 0.493], ["Si", 0.5, 0.6667, 0.493], ["Si", 0.5, 0.1667, 0.493], ["Si", 0.6667, 0.5, 0.493], ["Si", 0.8333, 0.8333, 0.493], ["Si", 0.6667, 1.0, 0.493], ["Si", 0.8333, 0.3333, 0.493], ["Si", 0.0, 0.6667, 0.493], ["Si", 0.0, 0.1667, 0.493], ["C", 0.1667, 0.6667, 0.4791], ["C", 0.3333, 0.0, 0.4791], ["C", 0.1667, 0.1667, 0.4791], ["C", 0.3333, 0.5, 0.4791], ["C", 0.5, 0.8333, 0.4791], ["C", 0.5, 0.3333, 0.4791], ["C", 0.6667, 0.6667, 0.4791], ["C", 0.8333, 0.0, 0.4791], ["C", 0.6667, 0.1667, 0.4791], ["C", 0.8333, 0.5, 0.4791], ["C", 0.0, 0.8333, 0.4791], ["C", 0.0, 0.3333, 0.4791], ["Si", 0.1667, 0.6667, 0.4375], ["Si", 0.3333, 0.0, 0.4375], ["Si", 0.1667, 0.1667, 0.4375], ["Si", 0.3333, 0.5, 0.4375], ["Si", 0.5, 0.8333, 0.4375], ["Si", 0.5, 0.3333, 0.4375], ["Si", 0.6667, 0.6667, 0.4375], ["Si", 0.8333, 0.0, 0.4375], ["Si", 0.6667, 0.1667, 0.4375], ["Si", 0.8333, 0.5, 0.4375], ["Si", 0.0, 0.8333, 0.4375], ["Si", 0.0, 0.3333, 0.4375], ["C", 1.0, 0.5, 0.4238], ["C", 0.1667, 0.8333, 0.4238], ["C", 0.0, 0.0, 0.4238], ["C", 0.1667, 0.3333, 0.4238], ["C", 0.3333, 0.6667, 0.4238], ["C", 0.3333, 0.1667, 0.4238], ["C", 0.5, 0.5, 0.4238], ["C", 0.6667, 0.8333, 0.4238], ["C", 0.5, 1.0, 0.4238], ["C", 0.6667, 0.3333, 0.4238], ["C", 0.8333, 0.6667, 0.4238], ["C", 0.8333, 0.1667, 0.4238], ["Si", 1.0, 0.5, 0.382], ["Si", 0.1667, 0.8333, 0.382], ["Si", 0.0, 0.0, 0.382], ["Si", 0.1667, 0.3333, 0.382], ["Si", 0.3333, 0.6667, 0.382], ["Si", 0.3333, 0.1667, 0.382], ["Si", 0.5, 0.5, 0.382], ["Si", 0.6667, 0.8333, 0.382], ["Si", 0.5, 1.0, 0.382], ["Si", 0.6667, 0.3333, 0.382], ["Si", 0.8333, 0.6667, 0.382], ["Si", 0.8333, 0.1667, 0.382], ["C", 0.1667, 0.6667, 0.3681], ["C", 0.3333, 0.0, 0.3681], ["C", 0.1667, 0.1667, 0.3681], ["C", 0.3333, 0.5, 0.3681], ["C", 0.5, 0.8333, 0.3681], ["C", 0.5, 0.3333, 0.3681], ["C", 0.6667, 0.6667, 0.3681], ["C", 0.8333, 0.0, 0.3681], ["C", 0.6667, 0.1667, 0.3681], ["C", 0.8333, 0.5, 0.3681], ["C", 0.0, 0.8333, 0.3681], ["C", 0.0, 0.3333, 0.3681], ["H", 0.1667, 0.6667, 0.3445], ["H", 0.3333, 0.0, 0.3445], ["H", 0.1667, 0.1667, 0.3445], ["H", 0.3333, 0.5, 0.3445], ["H", 0.5, 0.8333, 0.3445], ["H", 0.5, 0.3333, 0.3445], ["H", 0.6667, 0.6667, 0.3445], ["H", 0.8333, 0.0, 0.3445], ["H", 0.6667, 0.1667, 0.3445], ["H", 0.8333, 0.5, 0.3445], ["H", 0.0, 0.8333, 0.3445], ["H", 0.0, 0.3333, 0.3445], ["Si", 0.0031, 0.5041, 0.0014], ["Si", 0.1746, 0.8348, 0.0007], ["Si", 0.0049, 0.9984, 0.9976], ["Si", 0.1667, 0.3347, 0.0005], ["Si", 0.333, 0.6647, 0.0017], ["Si", 0.3355, 0.1677, 0.999], ["Si", 0.4984, 0.5031, 0.9997], ["Si", 0.6699, 0.8382, 0.9982], ["Si", 0.5054, 0.0085, 0.002], ["Si", 0.6721, 0.335, 0.0017], ["Si", 0.8305, 0.6627, 0.9988], ["Si", 0.8359, 0.1736, 0.9994], ["C", 0.1701, 0.6677, 0.0153], ["C", 0.3367, 0.0037, 0.0148], ["C", 0.1675, 0.1666, 0.0127], ["C", 0.3334, 0.5003, 0.0148], ["C", 0.5011, 0.8353, 0.0123], ["C", 0.5018, 0.3368, 0.0126], ["C", 0.6667, 0.6698, 0.0127], ["C", 0.8381, 0.0034, 0.0117], ["C", 0.6708, 0.1682, 0.0157], ["C", 0.8364, 0.5028, 0.0146], ["C", 0.0017, 0.8317, 0.0121], ["C", 0.0016, 0.336, 0.0142], ["Si", 0.1673, 0.6668, 0.0564], ["Si", 0.3338, 0.0009, 0.0559], ["Si", 0.1664, 0.1661, 0.055], ["Si", 0.3331, 0.4999, 0.0561], ["Si", 0.5003, 0.8335, 0.0553], ["Si", 0.5, 0.334, 0.0551], ["Si", 0.6667, 0.6674, 0.055], ["Si", 0.8346, 0.0005, 0.0546], ["Si", 0.6676, 0.1669, 0.0564], ["Si", 0.834, 0.5008, 0.0558], ["Si", 0.0, 0.8332, 0.0548], ["Si", 0.9999, 0.3335, 0.0557], ["C", 0.1667, 0.5, 0.0692], ["C", 0.3333, 0.8333, 0.0692], ["C", 0.1667, 1.0, 0.0692], ["C", 0.3333, 0.3333, 0.0692], ["C", 0.5, 0.6667, 0.0692], ["C", 0.5, 0.1667, 0.0692], ["C", 0.6667, 0.5, 0.0692], ["C", 0.8333, 0.8333, 0.0692], ["C", 0.6667, 1.0, 0.0692], ["C", 0.8333, 0.3333, 0.0692], ["C", 0.0, 0.6667, 0.0692], ["C", 0.0, 0.1667, 0.0692], ["Si", 0.1667, 0.5, 0.111], ["Si", 0.3333, 0.8333, 0.111], ["Si", 0.1667, 1.0, 0.111], ["Si", 0.3333, 0.3333, 0.111], ["Si", 0.5, 0.6667, 0.111], ["Si", 0.5, 0.1667, 0.111], ["Si", 0.6667, 0.5, 0.111], ["Si", 0.8333, 0.8333, 0.111], ["Si", 0.6667, 1.0, 0.111], ["Si", 0.8333, 0.3333, 0.111], ["Si", 0.0, 0.6667, 0.111], ["Si", 0.0, 0.1667, 0.111], ["C", 0.1667, 0.6667, 0.1249], ["C", 0.3333, 0.0, 0.1249], ["C", 0.1667, 0.1667, 0.1249], ["C", 0.3333, 0.5, 0.1249], ["C", 0.5, 0.8333, 0.1249], ["C", 0.5, 0.3333, 0.1249], ["C", 0.6667, 0.6667, 0.1249], ["C", 0.8333, 0.0, 0.1249], ["C", 0.6667, 0.1667, 0.1249], ["C", 0.8333, 0.5, 0.1249], ["C", 0.0, 0.8333, 0.1249], ["C", 0.0, 0.3333, 0.1249], ["Si", 0.1667, 0.6667, 0.1665], ["Si", 0.3333, 0.0, 0.1665], ["Si", 0.1667, 0.1667, 0.1665], ["Si", 0.3333, 0.5, 0.1665], ["Si", 0.5, 0.8333, 0.1665], ["Si", 0.5, 0.3333, 0.1665], ["Si", 0.6667, 0.6667, 0.1665], ["Si", 0.8333, 0.0, 0.1665], ["Si", 0.6667, 0.1667, 0.1665], ["Si", 0.8333, 0.5, 0.1665], ["Si", 0.0, 0.8333, 0.1665], ["Si", 0.0, 0.3333, 0.1665], ["C", 1.0, 0.5, 0.1802], ["C", 0.1667, 0.8333, 0.1802], ["C", 0.0, 0.0, 0.1802], ["C", 0.1667, 0.3333, 0.1802], ["C", 0.3333, 0.6667, 0.1802], ["C", 0.3333, 0.1667, 0.1802], ["C", 0.5, 0.5, 0.1802], ["C", 0.6667, 0.8333, 0.1802], ["C", 0.5, 1.0, 0.1802], ["C", 0.6667, 0.3333, 0.1802], ["C", 0.8333, 0.6667, 0.1802], ["C", 0.8333, 0.1667, 0.1802], ["Si", 1.0, 0.5, 0.222], ["Si", 0.1667, 0.8333, 0.222], ["Si", 0.0, 0.0, 0.222], ["Si", 0.1667, 0.3333, 0.222], ["Si", 0.3333, 0.6667, 0.222], ["Si", 0.3333, 0.1667, 0.222], ["Si", 0.5, 0.5, 0.222], ["Si", 0.6667, 0.8333, 0.222], ["Si", 0.5, 1.0, 0.222], ["Si", 0.6667, 0.3333, 0.222], ["Si", 0.8333, 0.6667, 0.222], ["Si", 0.8333, 0.1667, 0.222], ["C", 0.1667, 0.6667, 0.2359], ["C", 0.3333, 0.0, 0.2359], ["C", 0.1667, 0.1667, 0.2359], ["C", 0.3333, 0.5, 0.2359], ["C", 0.5, 0.8333, 0.2359], ["C", 0.5, 0.3333, 0.2359], ["C", 0.6667, 0.6667, 0.2359], ["C", 0.8333, 0.0, 0.2359], ["C", 0.6667, 0.1667, 0.2359], ["C", 0.8333, 0.5, 0.2359], ["C", 0.0, 0.8333, 0.2359], ["C", 0.0, 0.3333, 0.2359], ["H", 0.1667, 0.6667, 0.2595], ["H", 0.3333, 0.0, 0.2595], ["H", 0.1667, 0.1667, 0.2595], ["H", 0.3333, 0.5, 0.2595], ["H", 0.5, 0.8333, 0.2595], ["H", 0.5, 0.3333, 0.2595], ["H", 0.6667, 0.6667, 0.2595], ["H", 0.8333, 0.0, 0.2595], ["H", 0.6667, 0.1667, 0.2595], ["H", 0.8333, 0.5, 0.2595], ["H", 0.0, 0.8333, 0.2595], ["H", 0.0, 0.3333, 0.2595], ["O", 0.6509, 0.3406, 0.7784], ["Si", 0.1753, 0.9115, 0.7471], ["Al", 0.4972, 0.3357, 0.6535], ["O", 0.3176, 0.6403, 0.6389], ["Al", 0.9502, 0.5436, 0.7108], ["Al", 0.2732, 0.4918, 0.8671], ["O", 0.3973, 0.2184, 0.7444], ["N", 0.193, 0.0141, 0.7789], ["O", 0.5255, 0.9229, 0.7983], ["Al", 0.0011, 0.2516, 0.9424], ["Si", 0.8732, 0.4384, 0.874], ["O", 0.2166, 0.297, 0.7628], ["O", 0.6653, 0.8456, 0.9623], ["O", 0.138, 0.6138, 0.7028], ["O", 0.3746, 0.9774, 0.9111], ["N", 0.0672, 0.7237, 0.747], ["O", 0.4953, 0.5278, 0.742], ["O", 0.4788, 0.4863, 0.6384], ["O", 0.4691, 0.5095, 0.9637], ["Si", 0.995, 0.9398, 0.926], ["Al", 0.9924, 0.207, 0.8684], ["O", 0.5287, 0.0327, 0.8631], ["Si", 0.138, 0.9384, 0.8136], ["Al", 0.3543, 0.0275, 0.6542], ["O", 0.3328, 0.1469, 0.9635], ["N", 0.324, 0.8852, 0.7352], ["N", 0.8493, 0.1708, 0.6438], ["Si", 0.6839, 0.8962, 0.9277], ["Si", 0.5538, 0.5988, 0.8256], ["N", 0.386, 0.2374, 0.8816], ["Si", 0.8376, 0.9162, 0.8284], ["N", 0.8814, 0.4486, 0.7448], ["O", 0.9537, 0.3461, 0.8722], ["N", 0.1699, 0.3468, 0.9625], ["Al", 0.2316, 0.2571, 0.8976], ["N", 0.608, 0.8266, 0.7497], ["Si", 0.1711, 0.6679, 0.95], ["O", 0.1643, 0.6558, 0.9155], ["O", 0.5201, 0.0409, 0.9652], ["O", 0.2249, 0.0614, 0.8396], ["Al", 0.6744, 0.0301, 0.6585], ["O", 0.0079, 0.0336, 0.6389], ["Si", 0.7086, 0.9931, 0.7347], ["Si", 0.4382, 0.9444, 0.705], ["Al", 0.3749, 0.4533, 0.7748], ["O", 0.8146, 0.6918, 0.6425], ["O", 0.6101, 0.2358, 0.9198], ["Al", 0.7998, 0.5936, 0.9274], ["O", 0.2579, 0.6276, 0.852], ["O", 0.2101, 0.8463, 0.6421], ["N", 0.6596, 0.6828, 0.6983], ["O", 0.6638, 0.0405, 0.9217], ["O", 0.4669, 0.6257, 0.7968], ["O", 0.8815, 0.5078, 0.9084], ["N", 0.2082, 0.8306, 0.9638], ["Si", 0.2124, 0.6997, 0.7365], ["Si", 0.4744, 0.2271, 0.7128], ["O", 0.8639, 0.9995, 0.7293], ["Al", 0.6783, 0.7086, 0.7413], ["O", 0.7961, 0.6627, 0.7572], ["O", 0.4684, 0.5527, 0.8582], ["O", 0.6571, 0.3507, 0.6403], ["O", 0.6343, 0.2592, 0.7222], ["Al", 0.5742, 0.3334, 0.894], ["Al", 0.3481, 0.0056, 0.9475], ["O", 0.6887, 0.3249, 0.9669], ["N", 0.3413, 0.174, 0.6394], ["O", 0.0278, 0.5311, 0.9654], ["Al", 0.2823, 0.029, 0.8813], ["Si", 0.0099, 0.1761, 0.6538], ["N", 0.1868, 0.2985, 0.8586], ["O", 0.0293, 0.158, 0.6887], ["O", 0.9196, 0.5755, 0.7978], ["Al", 0.5101, 0.9399, 0.8958], ["O", 0.5099, 0.214, 0.8253], ["Al", 0.2, 0.6852, 0.6617], ["N", 0.4815, 0.3637, 0.6926], ["Al", 0.3216, 0.2543, 0.8419], ["Al", 0.5219, 0.6047, 0.8966], ["O", 0.0146, 0.992, 0.9609], ["Al", 0.8823, 0.6548, 0.8269], ["Si", 0.6931, 0.05, 0.7951], ["O", 0.6802, 0.7657, 0.8344], ["O", 0.3761, 0.8039, 0.682], ["Si", 0.5014, 0.5174, 0.7054], ["N", 0.968, 0.6068, 0.8577], ["O", 0.8521, 0.5913, 0.6902], ["O", 0.1458, 0.0449, 0.9077], ["O", 0.9367, 0.8694, 0.6883], ["N", 0.6422, 0.8492, 0.6459], ["N", 0.1579, 0.3302, 0.6412], ["N", 0.3304, 0.4693, 0.9098], ["Al", 0.4628, 0.7709, 0.776], ["O", 0.3938, 0.5657, 0.688], ["O", 0.8442, 0.9315, 0.9175], ["Si", 0.9052, 0.6001, 0.764], ["O", 0.3107, 0.6374, 0.9625], ["O", 0.8088, 0.9937, 0.8], ["O", 0.9597, 0.7735, 0.917], ["O", 0.0378, 0.5512, 0.6429], ["N", 0.7241, 0.1286, 0.7596], ["O", 0.5142, 0.0231, 0.6395], ["Si", 0.6218, 0.1816, 0.845], ["Si", 0.2292, 0.1566, 0.7552], ["N", 0.4123, 0.0764, 0.6917], ["N", 0.8329, 0.1912, 0.9614], ["Si", 0.5727, 0.3632, 0.8064], ["O", 0.2909, 0.639, 0.758], ["N", 0.4246, 0.3841, 0.8088], ["O", 0.8847, 0.0327, 0.8551], ["N", 0.6195, 0.9781, 0.7005], ["N", 0.6987, 0.3364, 0.8651], ["O", 0.8073, 0.6416, 0.9637], ["O", 0.6357, 0.5287, 0.9066], ["O", 0.6779, 0.5355, 0.822], ["Si", 0.7265, 0.2903, 0.7523], ["Al", 0.5461, 0.7703, 0.6807], ["O", 0.1864, 0.8166, 0.8135], ["Si", 0.9929, 0.0143, 0.7078], ["Si", 0.3215, 0.4849, 0.9469], ["Al", 0.3205, 0.4841, 0.6532], ["O", 0.1867, 0.8424, 0.873], ["O", 0.0429, 0.2154, 0.9083], ["Si", 0.6739, 0.183, 0.9461], ["Si", 0.8138, 0.7091, 0.6781], ["Al", 0.05, 0.6997, 0.8945], ["N", 0.1356, 0.0303, 0.7274], ["Al", 0.1665, 0.7155, 0.8443], ["N", 0.9544, 0.8525, 0.8219], ["N", 0.5495, 0.7852, 0.9048], ["O", 0.7288, 0.1717, 0.8207]]}, "structure_after_r2scan": {"lattice_angstrom": [[9.228, 5.328, 0.0], [-9.228, 5.328, 0.0], [0.0, 0.0, 45.372]], "sites_fractional": [["Si", 0.0041, 0.5079, 0.607], ["Si", 0.1709, 0.8339, 0.6041], ["Si", 0.9994, 0.0036, 0.6033], ["Si", 0.1617, 0.33, 0.603], ["Si", 0.3311, 0.6642, 0.602], ["Si", 0.3312, 0.1681, 0.6025], ["Si", 0.4982, 0.4986, 0.6013], ["Si", 0.6608, 0.8339, 0.6083], ["Si", 0.503, 0.0038, 0.6024], ["Si", 0.6671, 0.337, 0.6044], ["Si", 0.8283, 0.6692, 0.6065], ["Si", 0.8357, 0.1693, 0.6054], ["C", 0.1671, 0.6683, 0.5898], ["C", 0.3335, 0.0002, 0.5896], ["C", 0.1649, 0.167, 0.5885], ["C", 0.3311, 0.4983, 0.5893], ["C", 0.498, 0.8333, 0.5906], ["C", 0.5007, 0.3348, 0.5887], ["C", 0.6644, 0.6693, 0.5914], ["C", 0.829, 0.9982, 0.5908], ["C", 0.6697, 0.1704, 0.5906], ["C", 0.8355, 0.505, 0.5923], ["C", 0.0006, 0.8336, 0.5926], ["C", 0.9986, 0.3378, 0.5909], ["Si", 0.1664, 0.6669, 0.5484], ["Si", 0.3331, 0.9995, 0.5482], ["Si", 0.1662, 0.1669, 0.5479], ["Si", 0.3325, 0.499, 0.5479], ["Si", 0.5001, 0.8333, 0.5487], ["Si", 0.5003, 0.3336, 0.5479], ["Si", 0.6668, 0.6679, 0.5492], ["Si", 0.8317, 0.9991, 0.5492], ["Si", 0.668, 0.1677, 0.5488], ["Si", 0.834, 0.501, 0.5496], ["Si", 1.0, 0.833, 0.5494], ["Si", 0.999, 0.334, 0.5491], ["C", 0.1667, 0.5, 0.5347], ["C", 0.3333, 0.8333, 0.5347], ["C", 0.1667, 1.0, 0.5347], ["C", 0.3333, 0.3333, 0.5347], ["C", 0.5, 0.6667, 0.5347], ["C", 0.5, 0.1667, 0.5347], ["C", 0.6667, 0.5, 0.5347], ["C", 0.8333, 0.8333, 0.5347], ["C", 0.6667, 1.0, 0.5347], ["C", 0.8333, 0.3333, 0.5347], ["C", 0.0, 0.6667, 0.5347], ["C", 0.0, 0.1667, 0.5347], ["Si", 0.1667, 0.5, 0.493], ["Si", 0.3333, 0.8333, 0.493], ["Si", 0.1667, 1.0, 0.493], ["Si", 0.3333, 0.3333, 0.493], ["Si", 0.5, 0.6667, 0.493], ["Si", 0.5, 0.1667, 0.493], ["Si", 0.6667, 0.5, 0.493], ["Si", 0.8333, 0.8333, 0.493], ["Si", 0.6667, 1.0, 0.493], ["Si", 0.8333, 0.3333, 0.493], ["Si", 0.0, 0.6667, 0.493], ["Si", 0.0, 0.1667, 0.493], ["C", 0.1667, 0.6667, 0.4791], ["C", 0.3333, 0.0, 0.4791], ["C", 0.1667, 0.1667, 0.4791], ["C", 0.3333, 0.5, 0.4791], ["C", 0.5, 0.8333, 0.4791], ["C", 0.5, 0.3333, 0.4791], ["C", 0.6667, 0.6667, 0.4791], ["C", 0.8333, 0.0, 0.4791], ["C", 0.6667, 0.1667, 0.4791], ["C", 0.8333, 0.5, 0.4791], ["C", 0.0, 0.8333, 0.4791], ["C", 0.0, 0.3333, 0.4791], ["Si", 0.1667, 0.6667, 0.4375], ["Si", 0.3333, 0.0, 0.4375], ["Si", 0.1667, 0.1667, 0.4375], ["Si", 0.3333, 0.5, 0.4375], ["Si", 0.5, 0.8333, 0.4375], ["Si", 0.5, 0.3333, 0.4375], ["Si", 0.6667, 0.6667, 0.4375], ["Si", 0.8333, 0.0, 0.4375], ["Si", 0.6667, 0.1667, 0.4375], ["Si", 0.8333, 0.5, 0.4375], ["Si", 0.0, 0.8333, 0.4375], ["Si", 0.0, 0.3333, 0.4375], ["C", 1.0, 0.5, 0.4238], ["C", 0.1667, 0.8333, 0.4238], ["C", 0.0, 0.0, 0.4238], ["C", 0.1667, 0.3333, 0.4238], ["C", 0.3333, 0.6667, 0.4238], ["C", 0.3333, 0.1667, 0.4238], ["C", 0.5, 0.5, 0.4238], ["C", 0.6667, 0.8333, 0.4238], ["C", 0.5, 1.0, 0.4238], ["C", 0.6667, 0.3333, 0.4238], ["C", 0.8333, 0.6667, 0.4238], ["C", 0.8333, 0.1667, 0.4238], ["Si", 1.0, 0.5, 0.382], ["Si", 0.1667, 0.8333, 0.382], ["Si", 0.0, 0.0, 0.382], ["Si", 0.1667, 0.3333, 0.382], ["Si", 0.3333, 0.6667, 0.382], ["Si", 0.3333, 0.1667, 0.382], ["Si", 0.5, 0.5, 0.382], ["Si", 0.6667, 0.8333, 0.382], ["Si", 0.5, 1.0, 0.382], ["Si", 0.6667, 0.3333, 0.382], ["Si", 0.8333, 0.6667, 0.382], ["Si", 0.8333, 0.1667, 0.382], ["C", 0.1667, 0.6667, 0.3681], ["C", 0.3333, 0.0, 0.3681], ["C", 0.1667, 0.1667, 0.3681], ["C", 0.3333, 0.5, 0.3681], ["C", 0.5, 0.8333, 0.3681], ["C", 0.5, 0.3333, 0.3681], ["C", 0.6667, 0.6667, 0.3681], ["C", 0.8333, 0.0, 0.3681], ["C", 0.6667, 0.1667, 0.3681], ["C", 0.8333, 0.5, 0.3681], ["C", 0.0, 0.8333, 0.3681], ["C", 0.0, 0.3333, 0.3681], ["H", 0.1667, 0.6667, 0.3445], ["H", 0.3333, 0.0, 0.3445], ["H", 0.1667, 0.1667, 0.3445], ["H", 0.3333, 0.5, 0.3445], ["H", 0.5, 0.8333, 0.3445], ["H", 0.5, 0.3333, 0.3445], ["H", 0.6667, 0.6667, 0.3445], ["H", 0.8333, 0.0, 0.3445], ["H", 0.6667, 0.1667, 0.3445], ["H", 0.8333, 0.5, 0.3445], ["H", 0.0, 0.8333, 0.3445], ["H", 0.0, 0.3333, 0.3445], ["Si", 0.0009, 0.5015, 0.0015], ["Si", 0.1725, 0.8313, 0.0004], ["Si", 0.0019, 0.9935, 0.9977], ["Si", 0.1644, 0.3309, 0.0003], ["Si", 0.3312, 0.6612, 0.0015], ["Si", 0.3338, 0.1639, 0.9986], ["Si", 0.4961, 0.4995, 0.9994], ["Si", 0.6678, 0.8343, 0.9984], ["Si", 0.5033, 0.0045, 0.0019], ["Si", 0.6706, 0.3317, 0.001], ["Si", 0.827, 0.6581, 0.9989], ["Si", 0.8339, 0.1696, 0.9993], ["C", 0.1688, 0.6651, 0.0153], ["C", 0.3349, 0.0005, 0.0146], ["C", 0.1658, 0.163, 0.0125], ["C", 0.3316, 0.4972, 0.0147], ["C", 0.4994, 0.8322, 0.0123], ["C", 0.5006, 0.3337, 0.0123], ["C", 0.6644, 0.6665, 0.0127], ["C", 0.8363, 1.0, 0.0118], ["C", 0.6687, 0.1653, 0.0155], ["C", 0.8339, 0.4992, 0.0146], ["C", 0.9994, 0.8277, 0.012], ["C", 0.9999, 0.3333, 0.0141], ["Si", 0.1671, 0.6664, 0.0562], ["Si", 0.3334, 0.0004, 0.0557], ["Si", 0.1662, 0.1655, 0.0548], ["Si", 0.3327, 0.4993, 0.0559], ["Si", 0.4997, 0.8329, 0.0552], ["Si", 0.4998, 0.3334, 0.0548], ["Si", 0.6662, 0.6666, 0.0549], ["Si", 0.8343, 1.0, 0.0545], ["Si", 0.6674, 0.1665, 0.0562], ["Si", 0.8335, 0.5, 0.0557], ["Si", 0.9996, 0.8322, 0.0546], ["Si", 0.9996, 0.333, 0.0555], ["C", 0.1667, 0.5, 0.0692], ["C", 0.3333, 0.8333, 0.0692], ["C", 0.1667, 1.0, 0.0692], ["C", 0.3333, 0.3333, 0.0692], ["C", 0.5, 0.6667, 0.0692], ["C", 0.5, 0.1667, 0.0692], ["C", 0.6667, 0.5, 0.0692], ["C", 0.8333, 0.8333, 0.0692], ["C", 0.6667, 1.0, 0.0692], ["C", 0.8333, 0.3333, 0.0692], ["C", 0.0, 0.6667, 0.0692], ["C", 0.0, 0.1667, 0.0692], ["Si", 0.1667, 0.5, 0.111], ["Si", 0.3333, 0.8333, 0.111], ["Si", 0.1667, 1.0, 0.111], ["Si", 0.3333, 0.3333, 0.111], ["Si", 0.5, 0.6667, 0.111], ["Si", 0.5, 0.1667, 0.111], ["Si", 0.6667, 0.5, 0.111], ["Si", 0.8333, 0.8333, 0.111], ["Si", 0.6667, 1.0, 0.111], ["Si", 0.8333, 0.3333, 0.111], ["Si", 0.0, 0.6667, 0.111], ["Si", 0.0, 0.1667, 0.111], ["C", 0.1667, 0.6667, 0.1249], ["C", 0.3333, 0.0, 0.1249], ["C", 0.1667, 0.1667, 0.1249], ["C", 0.3333, 0.5, 0.1249], ["C", 0.5, 0.8333, 0.1249], ["C", 0.5, 0.3333, 0.1249], ["C", 0.6667, 0.6667, 0.1249], ["C", 0.8333, 0.0, 0.1249], ["C", 0.6667, 0.1667, 0.1249], ["C", 0.8333, 0.5, 0.1249], ["C", 0.0, 0.8333, 0.1249], ["C", 0.0, 0.3333, 0.1249], ["Si", 0.1667, 0.6667, 0.1665], ["Si", 0.3333, 0.0, 0.1665], ["Si", 0.1667, 0.1667, 0.1665], ["Si", 0.3333, 0.5, 0.1665], ["Si", 0.5, 0.8333, 0.1665], ["Si", 0.5, 0.3333, 0.1665], ["Si", 0.6667, 0.6667, 0.1665], ["Si", 0.8333, 0.0, 0.1665], ["Si", 0.6667, 0.1667, 0.1665], ["Si", 0.8333, 0.5, 0.1665], ["Si", 0.0, 0.8333, 0.1665], ["Si", 0.0, 0.3333, 0.1665], ["C", 1.0, 0.5, 0.1802], ["C", 0.1667, 0.8333, 0.1802], ["C", 0.0, 0.0, 0.1802], ["C", 0.1667, 0.3333, 0.1802], ["C", 0.3333, 0.6667, 0.1802], ["C", 0.3333, 0.1667, 0.1802], ["C", 0.5, 0.5, 0.1802], ["C", 0.6667, 0.8333, 0.1802], ["C", 0.5, 1.0, 0.1802], ["C", 0.6667, 0.3333, 0.1802], ["C", 0.8333, 0.6667, 0.1802], ["C", 0.8333, 0.1667, 0.1802], ["Si", 1.0, 0.5, 0.222], ["Si", 0.1667, 0.8333, 0.222], ["Si", 0.0, 0.0, 0.222], ["Si", 0.1667, 0.3333, 0.222], ["Si", 0.3333, 0.6667, 0.222], ["Si", 0.3333, 0.1667, 0.222], ["Si", 0.5, 0.5, 0.222], ["Si", 0.6667, 0.8333, 0.222], ["Si", 0.5, 1.0, 0.222], ["Si", 0.6667, 0.3333, 0.222], ["Si", 0.8333, 0.6667, 0.222], ["Si", 0.8333, 0.1667, 0.222], ["C", 0.1667, 0.6667, 0.2359], ["C", 0.3333, 0.0, 0.2359], ["C", 0.1667, 0.1667, 0.2359], ["C", 0.3333, 0.5, 0.2359], ["C", 0.5, 0.8333, 0.2359], ["C", 0.5, 0.3333, 0.2359], ["C", 0.6667, 0.6667, 0.2359], ["C", 0.8333, 0.0, 0.2359], ["C", 0.6667, 0.1667, 0.2359], ["C", 0.8333, 0.5, 0.2359], ["C", 0.0, 0.8333, 0.2359], ["C", 0.0, 0.3333, 0.2359], ["H", 0.1667, 0.6667, 0.2595], ["H", 0.3333, 0.0, 0.2595], ["H", 0.1667, 0.1667, 0.2595], ["H", 0.3333, 0.5, 0.2595], ["H", 0.5, 0.8333, 0.2595], ["H", 0.5, 0.3333, 0.2595], ["H", 0.6667, 0.6667, 0.2595], ["H", 0.8333, 0.0, 0.2595], ["H", 0.6667, 0.1667, 0.2595], ["H", 0.8333, 0.5, 0.2595], ["H", 0.0, 0.8333, 0.2595], ["H", 0.0, 0.3333, 0.2595], ["O", 0.6436, 0.3244, 0.7784], ["Si", 0.1651, 0.8944, 0.7467], ["Al", 0.4946, 0.3282, 0.6534], ["O", 0.3135, 0.6323, 0.6387], ["Al", 0.9474, 0.5375, 0.7116], ["Al", 0.2668, 0.4751, 0.8671], ["O", 0.3877, 0.2043, 0.744], ["N", 0.1851, 0.9957, 0.7787], ["O", 0.5194, 0.9066, 0.7981], ["Al", 0.9968, 0.2372, 0.9421], ["Si", 0.865, 0.4204, 0.874], ["O", 0.2092, 0.2803, 0.7638], ["O", 0.6622, 0.8382, 0.9624], ["O", 0.1332, 0.6012, 0.7024], ["O", 0.3698, 0.9633, 0.9108], ["N", 0.0563, 0.7053, 0.7458], ["O", 0.4886, 0.5133, 0.742], ["O", 0.475, 0.4788, 0.6384], ["O", 0.4642, 0.5025, 0.9634], ["Si", 0.9888, 0.9242, 0.9263], ["Al", 0.9857, 0.1896, 0.8684], ["O", 0.5238, 0.0146, 0.8629], ["Si", 0.1312, 0.9205, 0.8135], ["Al", 0.3501, 0.0195, 0.6538], ["O", 0.3309, 0.1421, 0.963], ["N", 0.314, 0.8706, 0.7345], ["N", 0.846, 0.1635, 0.6439], ["Si", 0.6793, 0.8836, 0.9277], ["Si", 0.5463, 0.5794, 0.8255], ["N", 0.3785, 0.2196, 0.8815], ["Si", 0.8305, 0.8977, 0.8282], ["N", 0.8717, 0.4327, 0.7443], ["O", 0.9428, 0.3256, 0.8728], ["N", 0.165, 0.3394, 0.9623], ["Al", 0.2263, 0.2418, 0.8977], ["N", 0.5979, 0.8105, 0.7491], ["Si", 0.1678, 0.6627, 0.9499], ["O", 0.1588, 0.6443, 0.9156], ["O", 0.5173, 0.0348, 0.9651], ["O", 0.2183, 0.0442, 0.8393], ["Al", 0.6704, 0.0219, 0.6586], ["O", 0.006, 0.0292, 0.6386], ["Si", 0.6995, 0.9771, 0.7345], ["Si", 0.431, 0.9325, 0.7047], ["Al", 0.3698, 0.4354, 0.7751], ["O", 0.8088, 0.6814, 0.6422], ["O", 0.6032, 0.222, 0.9198], ["Al", 0.7924, 0.5758, 0.9282], ["O", 0.2487, 0.6081, 0.8516], ["O", 0.2074, 0.8391, 0.6416], ["N", 0.655, 0.6701, 0.6981], ["O", 0.6599, 0.0283, 0.9217], ["O", 0.4607, 0.6081, 0.7965], ["O", 0.8743, 0.4923, 0.9083], ["N", 0.207, 0.8264, 0.9634], ["Si", 0.2066, 0.6854, 0.7362], ["Si", 0.4667, 0.2135, 0.7128], ["O", 0.8519, 0.9781, 0.728], ["Al", 0.673, 0.6962, 0.7414], ["O", 0.7874, 0.6468, 0.7577], ["O", 0.4622, 0.5368, 0.8582], ["O", 0.6542, 0.3446, 0.6399], ["O", 0.6238, 0.2393, 0.7225], ["Al", 0.5674, 0.3176, 0.8937], ["Al", 0.3461, 0.0008, 0.9469], ["O", 0.6888, 0.3195, 0.9662], ["N", 0.3399, 0.1676, 0.6392], ["O", 0.0234, 0.5295, 0.9655], ["Al", 0.2744, 0.0114, 0.8813], ["Si", 0.0068, 0.1694, 0.6541], ["N", 0.18, 0.2821, 0.8587], ["O", 0.0237, 0.1463, 0.6889], ["O", 0.913, 0.5578, 0.7977], ["Al", 0.5052, 0.9257, 0.896], ["O", 0.5028, 0.1939, 0.8251], ["Al", 0.1951, 0.6763, 0.6613], ["N", 0.477, 0.3522, 0.6926], ["Al", 0.3137, 0.2368, 0.8422], ["Al", 0.5174, 0.5916, 0.8965], ["O", 0.0085, 0.983, 0.9609], ["Al", 0.8755, 0.6369, 0.8268], ["Si", 0.6872, 0.0331, 0.795], ["O", 0.6734, 0.747, 0.8341], ["O", 0.3702, 0.7929, 0.6817], ["Si", 0.4966, 0.5056, 0.7055], ["N", 0.9607, 0.5886, 0.8576], ["O", 0.8494, 0.58, 0.6895], ["O", 0.1397, 0.0272, 0.9081], ["O", 0.9334, 0.8585, 0.687], ["N", 0.6388, 0.8421, 0.6458], ["N", 0.1544, 0.3234, 0.6413], ["N", 0.3247, 0.4566, 0.9096], ["Al", 0.4556, 0.7535, 0.7762], ["O", 0.3895, 0.5552, 0.6882], ["O", 0.8384, 0.9156, 0.9173], ["Si", 0.8954, 0.5821, 0.7641], ["O", 0.3063, 0.6306, 0.9623], ["O", 0.8018, 0.9752, 0.7997], ["O", 0.9528, 0.757, 0.9177], ["O", 0.0346, 0.5452, 0.6424], ["N", 0.7182, 0.1127, 0.7596], ["O", 0.5116, 0.0172, 0.6394], ["Si", 0.6155, 0.1635, 0.8448], ["Si", 0.2202, 0.1396, 0.7556], ["N", 0.4033, 0.0634, 0.6915], ["N", 0.8296, 0.1828, 0.9612], ["Si", 0.5668, 0.3451, 0.8069], ["O", 0.2835, 0.6249, 0.7579], ["N", 0.4202, 0.3692, 0.8094], ["O", 0.8787, 0.0154, 0.8548], ["N", 0.6126, 0.966, 0.7003], ["N", 0.6908, 0.3198, 0.8646], ["O", 0.7987, 0.631, 0.9639], ["O", 0.63, 0.5135, 0.9065], ["O", 0.6721, 0.518, 0.822], ["Si", 0.7189, 0.2738, 0.7523], ["Al", 0.5424, 0.7615, 0.6806], ["O", 0.1783, 0.7977, 0.8134], ["Si", 0.9859, 0.0001, 0.7074], ["Si", 0.3162, 0.4754, 0.9465], ["Al", 0.3172, 0.4771, 0.6533], ["O", 0.1778, 0.8253, 0.8729], ["O", 0.0384, 0.1985, 0.9084], ["Si", 0.6709, 0.1732, 0.946], ["Si", 0.8093, 0.6968, 0.6778], ["Al", 0.0407, 0.6824, 0.8945], ["N", 0.1252, 0.0144, 0.7276], ["Al", 0.1595, 0.6984, 0.8444], ["N", 0.9473, 0.8344, 0.8215], ["N", 0.5454, 0.7722, 0.9048], ["O", 0.7237, 0.1549, 0.8206]]}, "definitions": "The barrier for holes is the channel's valence edge less the insulator's, and that for electrons is the insulator's conduction edge less the channel's. By our own rule, the glass's valence edge passes over one filled level for every 20 anions, which in oxides usually puts it 0.2 to 0.7 eV under the highest, and with nitrogen can put it further. Its conduction edge passes over up to as many empty levels that are spread over fewer than ten atoms.", "run_times": ["r²SCAN and HSE06 on the channel's crystal (8 atoms): 8 s on 16 vCPUs (Intel Xeon).", "melt, quench and vibrations of the glass with PET-MAD, 6 runs (126 atoms): 1,967 to 2,327 s each on 4 vCPUs (Intel Xeon).", "r²SCAN relaxation of the glass in the DFT code, 6 runs (126 atoms): 115 to 253 s each on 16 vCPUs (AMD EPYC, Intel Xeon).", "levels of the glass in the DFT code, once with HSE06 and twice with dielectric-dependent PBE0, 6 runs (126 atoms): 173 to 290 s each on 16 vCPUs (AMD EPYC, Intel Xeon).", "melt and quench of the insulator on the channel with PET-MAD, 10 runs (299 atoms): 778 to 2,802 s each on 16 vCPUs (AMD EPYC, Intel Xeon).", "r²SCAN relaxation of the stack in the DFT code, 10 runs (395 atoms): 157 to 637 s each on 16 vCPUs (AMD EPYC, Intel Xeon)."]}